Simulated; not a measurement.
{"formula": "MnAl2AsO8", "space_group": "Cmmm", "property": "lattice thermal conductivity", "of": {"temperature_K": 300}, "method": {"name": "the phonons' Boltzmann equation with three-phonon, four-phonon and isotope scattering but none by electrons or spins, and wave-like tunnelling between branches, on forces from r²SCAN+U", "program": "The DFT code, phono3py 4.13 and FourPhonon 1.3, with our own scripts for the force constants", "known_error": "In our test on six metals, against the lattice's part in published calculations that have the electrons' scattering, three came within 15% and three were about 2 to 4 times too high, and four carbides and nitrides that we checked for their high values were 4 to 9 times too high."}, "notes": ["The conductivity is a mean over directions, for the perfect lattice as it is at 0 K, whether or not that survives to this temperature.", "The force constants were fitted to the forces in 118 randomly displaced supercells, without the long-range forces of Born charges, which need a gap.", "The forces are those of the ferromagnetic state that was calculated, at 0 K. Heat that the spins carry is left out, and so is their scattering of phonons. That scattering would lower the lattice's part, above all where the spins are disordered.", "The strongest bonds set the cubic forces' share, which says little of a loosely held atom.", "The carriers' medians are weighted by the heat that each mode carries, and that of the free path needn't be the product of the other two. These medians follow whichever modes still carry the heat, so more scattering can raise them.", "Branches are counted from the lowest at each wavevector.", "The phonons' mesh has 686 wavevectors, and a listed mode's share of the heat is that of all its equivalent wavevectors together. The modes nearest Γ also stand for the longer waves that the mesh misses, so their shares, and those of the lowest frequencies, depend on the mesh.", "Tunnelling between branches is in the conductivity, and is left out of the shares of the heat and of the medians.", "The grains' walls are taken to scatter every phonon. The values by axis within one grain include tunnelling.", "The crystal is taken as perfectly ordered, and any mixing of its elements on one kind of site, as in a solid solution, would usually lower the conductivity, and greatly if their masses differ widely.", "An element's sites are numbered in the order in which the structure lists them.", "The heat capacity and the diffusivity too are the vibrations' alone.", "The supercells' electrons are smeared by 0.2 eV, which weakens any anomaly that comes from the Fermi surface.", "Wavevectors q are in the reciprocal axes of the conventional cell.", "The remaining notes are on the crystal's structure and ground state.", "r²SCAN+U can choose the wrong magnetic order, or give one to a crystal that really has none."], "caution": "Some of these results are doubtful; see the notes after them.", "structure": {"cell": {"a": 6.084, "b": 6.273, "c": 5.696}, "sites": [["Mn", "2a", 0, 0, 0], ["Al", "4l", 0, 0.5, 0.2516], ["As", "2d", 0, 0, 0.5], ["O", "4g", 0.3046, 0, 0], ["O", "4h", 0.2989, 0, 0.5], ["O", "8n", 0, 0.1927, 0.2572]], "relaxed_in": "r²SCAN+U (U = 1.7 eV on Mn)", "starting_structure": "a calculated one from the Alexandria database"}, "values": {"conductivity_W_per_m_K": 32, "conductivity_by_axis_W_per_m_K": {"a": 30, "b": 24, "c": 43}, "isotopically_pure_conductivity_W_per_m_K": 32, "conductivity_in_100_nm_grains_W_per_m_K": 17, "conductivity_by_axis_within_one_100_nm_grain_W_per_m_K": {"a": 15, "b": 12, "c": 25}, "frequency_below_which_heat_is_carried_in_100_nm_grains_cm-1": {"50%": 172, "90%": 371}, "percent_of_heat_by_the_lowest_three_branches_in_100_nm_grains": 64, "lattice_thermal_diffusivity_mm2_per_s": 10, "isochoric_heat_capacity_MJ_per_m3_K": 3.1, "heat_carriers": {"median_free_path_nm": 64, "median_speed_km_per_s": 4.8, "median_lifetime_ps": 12, "percent_of_heat_capacity_that_carries_half_the_heat": 1.2}, "frequency_below_which_heat_is_carried_cm-1": {"50%": 122, "90%": 293}, "percent_of_heat_by_frequency_cm-1": {"0 to 50": 14, "50 to 100": 26, "100 to 150": 21, "150 to 200": 18, "200 to 250": 7, "250 to 300": 6, "300 to 350": 3, "350 to 400": 2, "over 400": 5}, "percent_of_heat_by_branch": {"1": 35, "2": 21, "3": 23, "4": 3, "5": 2, "6": 3, "7 to 36": 13}, "modes_that_carry_the_most_heat": [{"branch": 1, "at": "q = (0, 1/7, 0)", "equivalent_wavevectors": 2, "frequency_cm-1": 30, "speed_km_per_s": 3.9, "lifetime_ps": 480, "percent_of_heat": 4.4}, {"branch": 3, "at": "q = (0, 0, 1/7)", "equivalent_wavevectors": 2, "frequency_cm-1": 88, "speed_km_per_s": 10, "lifetime_ps": 56, "percent_of_heat": 4.1}, {"branch": 1, "at": "q = (1/7, 0, 0)", "equivalent_wavevectors": 2, "frequency_cm-1": 31, "speed_km_per_s": 3.9, "lifetime_ps": 330, "percent_of_heat": 3.1}, {"branch": 2, "at": "q = (0, 1/7, 0)", "equivalent_wavevectors": 2, "frequency_cm-1": 41, "speed_km_per_s": 5.2, "lifetime_ps": 140, "percent_of_heat": 2.4}, {"branch": 3, "at": "q = (1/7, 1/7, 1/7)", "equivalent_wavevectors": 8, "frequency_cm-1": 124, "speed_km_per_s": 8.8, "lifetime_ps": 16, "percent_of_heat": 2.3}, {"branch": 3, "at": "q = (1/7, 1/7, 0)", "equivalent_wavevectors": 4, "frequency_cm-1": 92, "speed_km_per_s": 9.0, "lifetime_ps": 26, "percent_of_heat": 2.2}, {"branch": 3, "at": "q = (0, 1/7, 1/7)", "equivalent_wavevectors": 4, "frequency_cm-1": 108, "speed_km_per_s": 9.4, "lifetime_ps": 22, "percent_of_heat": 2.1}, {"branch": 1, "at": "q = (1/7, 0, 1/7)", "equivalent_wavevectors": 4, "frequency_cm-1": 54, "speed_km_per_s": 4.9, "lifetime_ps": 71, "percent_of_heat": 1.9}], "heat_capacity_weighted_anharmonic_linewidth_percent_of_frequency": 0.81, "cubic_forces_at_classical_thermal_displacements_percent_of_harmonic": 14, "four_phonon_percent_of_heat_carrying_phonons_scattering": 3, "tunnelling_percent_of_conductivity": 1}, "ground_state": {"method": "r²SCAN+U", "program": "dft", "energy_above_hull_meV_per_atom": 67, "magnetic_order": "ferromagnetic", "kind_of_order_is_decided_in_this_method": false}, "notes_on_the_results": {"notes": ["In r²SCAN+U the crystal has no gap, or one of under 0.1 eV. Heat that electrons carry, which is most of a good metal's, is left out, and so is their scattering of phonons. In our test, InAs, InSb and black phosphorus, whose calculated gaps are under 0.1 eV, came within 13% of their measured conductivities. Cu, TiC and θ-TaN came within 15% of the lattice's part in published calculations that have that scattering, but W was 4 times as high. Al was about 2 to 3.5 times as high as published even without it. TiN, HfN, TaC and NbC, which were checked for their high values, were 4 to 9 times as high as published lattice parts.", "The conductivity would be 3% higher without four-phonon scattering, and unchanged in the relaxation-time approximation.", "Our own correction for the longest sound waves, which phono3py's mesh samples poorly, gives 14% of the conductivity.", "By the fitted force constants, the lowest optical mode at Γ is 184 cm⁻¹, with 100% of its kinetic energy on O (48% on O3 and 26% on O1); and the lowest mode of the waves that double the cell, at the zone-boundary point q = (1, 0, 0), is 140 cm⁻¹, moving the atoms mostly along a, with 36% of its kinetic energy on As, 27% on O, 21% on Al and 16% on Mn. A mode can be low because its atoms are heavy, so these shares needn't show which atom is held most loosely.", "A separate calculation of its harmonic spectrum, by frozen waves, found no imaginary mode at its own wavevectors.", "The remaining notes are on the crystal's structure and ground state.", "The magnetic order is undecided, since the lowest states are too close to rank with confidence.", "The ground state's Fermi level lies about 0.7 eV below a gap of about 1.5 eV, with 1 hole between them for every 12 atoms.", "The crystal comes out as a metal with its U, which suits insulators: a U favours moments, and an order of charges or orbitals that would open a gap can be missed."]}, "run_times": {"this_property": ["Drawing of randomly displaced supercells: 2 s on 4 vCPUs (AMD EPYC).", "r²SCAN+U single point, 122 runs (spin-polarised): from 22 s (36 atoms, 48 k-points) to 2.2 min (60 atoms, 96 k-points) on 16 vCPUs (AMD EPYC), summing to 1.7 h.", "phono3py and FourPhonon, phonon Boltzmann transport with three-phonon scattering and randomly sampled four-phonon processes, after a fit of force constants to given forces (12 atoms, 686 three-phonon q-points): 7.0 min on 16 vCPUs (AMD EPYC).", "Together these used 29 vCPU-hours."]}}